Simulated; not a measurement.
{"property": "capture of carriers at a defect's level", "host": "α-quartz SiO₂", "formula": "SiO2", "space_group": "P3_221", "defect": "N on a site of O next to Sn on a site of Si", "symbol": "N_O–Sn_Si", "level": "(+3/+2)", "method": "Every value is calculated by DFT, and not measured, in our plane-wave PAW DFT code. Each is under its method's name: the screened hybrid HSE06; DD-r²SCAN, which is r²SCAN with a share of 1/ε∞ = 0.417 of unscreened exact exchange; the middle-range hybrid HISS; or plain r²SCAN, whose gap is too narrow. The cell has 144 sites, on r²SCAN's lattice, with one mean-value k-point and smooth cutoffs centred on 510 eV (HSE06 and HISS) and 540 eV (DD-r²SCAN and r²SCAN). Each charge's start came from a search of many sites, shapes and spins in r²SCAN and HSE06, on an earlier build. HSE06 relaxed those starts. To find two states that a downhill path joins, one charge's structure is then given the other charge and relaxed. Each method relaxed both states at those spins, and followed each along the line through the minima, with closed shells kept unpolarised. Lower electronic states were searched for at both minima's structures, and not at the other points. The points take a looser SCF tolerance than the default, which moved a test's energy by under 0.2 meV. Where the carrier leaves its orbital on the defect, the difference of the two curves is extended as a straight line. Levels have Kumagai and Oba's correction (Phys. Rev. B 89, 195205), and count from that method's own band edges. The ions beyond the cell are added, as a second vibration that a point charge displaces, to the relaxation energies, Huang–Rhys factors, light, barriers and cross-sections. Cross-sections follow Alkauskas, Yan and Van de Walle (Phys. Rev. B 90, 075202), on each method's anharmonic curves. All take HSE06's electron–phonon coupling with the bands within 26 meV of the edge, uncorrected for the cell's charge, and a point charge's Sommerfeld factor at HSE06's harmonic mean mass. That analysis is by our own code. There is no spin–orbit coupling, dispersion term, vibrational entropy or narrowing of the gap by vibrations.", "lab_check": {"result": "This kind missed most of the marks that were set before it was compared with measurements. Only its levels passed. The figures are HSE06's, mostly for Si, Ge and GaN, and no gate oxide or silicon nitride was checked.", "levels": "Passed in HSE06 and DD-r²SCAN, and missed in the other two. 55 of 57 were found, and missed by 0.13 eV on average (10% of the gap), and by up to 0.67. DD-r²SCAN's missed by 0.13, HISS's by 0.18 and r²SCAN's by 0.28. Differences within a host missed by 0.14 eV, which is 90% of their mean size, though those over 0.2 eV had the right sign in 93% of pairs. The only three in oxides (Ga₂O₃ and ZnO) were all about 0.4 eV too shallow (34 to 71% of their depth). HSE06's gaps of GaN and AlN are 8% too narrow, and the other hybrids' 5 to 16% too wide. Oxides' gaps may be further off.", "relaxation_energies": "Missed. 20 were too large by 0.17 eV on average (53% of the measured mean), as an offset and not a factor, and the other hybrids' were larger still. In GaN about 0.07 eV of that comes from how the measured ones are defined. Changes within a host were good to 28%, and those over 0.1 eV had the right sign in 96% of pairs. Ten phonon energies were 37% too low, largely as they leave out the ions beyond the cell.", "light": "Missed. All 16 energies were too low, by 0.45 eV on average (17%; DD-r²SCAN's missed by 12% and HISS's by 11%) and by up to 1.3 in ZnO, though changes over 0.2 eV within a host all had the right sign. Ten widths in GaN were within 11% on average, but their order was unreliable.", "cross_sections": "Missed badly. 30 of 44 got a value. The 16 that release under three times their relaxation energy were off by a median factor of 10, and by up to 10⁵. The other 14 were off by a median factor of about 6,000, and by up to 10¹⁰ or more, nearly all too low, as were all 7 at attractive centres.", "barriers": "Missed. The cross-sections' own had a value for only 11, which missed by 0.02 eV on average, or as much as their size. Of the 16 classical barriers on the curves, 8 were under 0.1 eV, and the rest were 0.12 to 2.3 eV. So a high barrier or a small cross-section here doesn't show that the real capture is slow."}, "known_error": "A random sample, of 69 levels of 25 defects, was repeated in HSE06 in a cell about twice as large, at one k-point. In gaps over 2 eV the levels moved by 0.3% of the gap on average, the relaxation energies by 1.5% of their mean and the barriers by 5% of theirs. In narrower gaps those were 1.3%, 7% and 27%, the last mostly in a few cases. Cross-sections typically moved under twofold, but at worst by over 10⁵ (in Ge). By the later, fuller set of those repeats, about one in nine distances between the minima, and one in seven Huang–Rhys factors, moved by 10% or more. Searching 26 crossings in all coordinates changed their barriers by about 20% of their mean, and lowered 5 by over 0.1 eV. In a small cell, VASP's HSE06 repeated 172 sums of the two relaxation energies to 0.3% of their mean in the wider gaps, and to 0.5% in the narrower. In one more it ended in another electronic state, and was 55% higher. A barrier that rests on an extended curve is rough. Searching 61 defects again, with three times the random moves, found a lower state at 7 of their 183 stable charges (4%).", "definitions": "Q is the mass-weighted distance along the straight line from the higher charge's minimum (x = 0) to the lower's (x = 1). A charge's relaxation energy is its energy at the other's structure above its own minimum. Its phonon energy is from the cell's curvature along Q about that minimum, and its Huang–Rhys factor counts the phonons in its relaxation. A barrier on the curves is the least classical energy at which the two states meet, with the carrier at its band's edge. Tunnelling or a crossing off the line can make a real activation energy far lower, and a repulsive centre's field adds to it. Marcus's is (released − λ)²/4λ, for the mean relaxation energy λ, where the two are within twofold. A capture is inverted if it releases more than the final charge's relaxation energy. Light's energies are vertical ones, between the level and that band's edge. They're given where they lie in the gap and both charges keep the carrier on the defect, and don't show that it glows. A width is at half height, for a Gaussian. It takes one vibration along the line for all those in the cell, and so is narrower than they would give wherever soft and stiff ones both take part. A cross-section is for direct capture by many phonons alone, into one final structure, and is the coefficient over √(3kT/m), with the density-of-states mass. It leaves out capture through excited or hydrogen-like states, other vibrations, Auger capture and light, so a real one can be far larger. The carrier is taken to be in its band, though many oxides trap holes by themselves. A host's atom between the sites, with an empty site beside it, has sometimes just swung aside by about 1 Å, with its bonds whole. A small v is a vacancy.", "notes_with_values_in_HSE06_unless_they_name_another_method": ["Some of these results are doubtful; see the notes after them."], "band_gap_eV": {"HSE06": 7.82, "DD-r²SCAN": 10.58, "HISS": 8.97, "r²SCAN": 6.61}, "level_above_valence_band_eV": {"HSE06": 0.12, "DD-r²SCAN": 1.64, "HISS": 0.64, "r²SCAN": -0.79}, "distance_between_the_minima_u½Å": {"HSE06": 10.05, "DD-r²SCAN": 10.58, "HISS": 10.24, "r²SCAN": 9.97}, "longest_move_of_an_atom_Å": {"HSE06": 0.89, "DD-r²SCAN": 0.85, "HISS": 0.86, "r²SCAN": 0.9}, "part_of_each_relaxation_energy_from_ions_beyond_the_cell_eV": 0.33, "states": [{"charge": 3, "net_spin_μB": 0, "structure_in_HSE06": "One O lies between the sites, with 1 N at 1.18 Å, 3 Si at 2.65 to 3.25 Å, 1 Sn at 2.79 Å and 7 O at 2.86 to 3.15 Å. One Sn lies between the sites, with 4 O at 1.89 to 2.30 Å and 1 N at 2.20 Å. One N lies 0.52 Å from a 2-fold site of O, with 1 O at 1.18 Å, 1 Si at 1.90 Å and 1 Sn at 2.20 Å. A 2-fold site of O is empty, 1.20 Å from the O, 3.21 Å from the Sn and 2.26 Å from the N. A 4-fold site of Si is empty, 1.48 Å from the O, 1.61 Å from the Sn and 1.58 Å from the N. The two empty sites are 1.62 Å apart. Only an atom's twelve nearest neighbours are counted, and others may be as near as the last.", "relaxation_energy_eV": {"HSE06": 2.09, "DD-r²SCAN": 2.73, "HISS": 2.5, "r²SCAN": 1.33}, "phonon_energy_meV": {"HSE06": 17, "DD-r²SCAN": 17, "HISS": 17, "r²SCAN": 17}, "Huang_Rhys_factor": {"HSE06": 110.0, "DD-r²SCAN": 140.0, "HISS": 130.0, "r²SCAN": 63.0}}, {"charge": 2, "net_spin_μB": 1, "structure_in_HSE06": "One O lies between the sites, with 2 Si at 1.64 to 1.68 Å. One Sn lies between the sites, with 4 O at 1.89 to 2.35 Å and 1 N at 2.13 Å. One N lies between the sites, with 1 O at 1.30 Å, 1 Si at 1.83 Å and 1 Sn at 2.13 Å. A 2-fold site of O is empty, 1.68 Å from the O, 1.62 Å from the Sn and 1.06 Å from the N. A 2-fold site of O is empty, 1.03 Å from the O, 3.77 Å from the Sn and 3.41 Å from the N. A 4-fold site of Si is empty, 3.16 Å from the O, 1.44 Å from the Sn and 1.32 Å from the N.", "relaxation_energy_eV": {"HSE06": 2.19, "DD-r²SCAN": 2.32, "HISS": 2.37, "r²SCAN": 2.07}, "phonon_energy_meV": {"HSE06": 37, "DD-r²SCAN": 39, "HISS": 39, "r²SCAN": 36}, "Huang_Rhys_factor": {"HSE06": 53.0, "DD-r²SCAN": 54.0, "HISS": 55.0, "r²SCAN": 51.0}}], "electron_capture": {"reaction": "N_O–Sn_Si(+3) + e⁻ → N_O–Sn_Si(+2)", "centre": "attractive", "energy_released_eV": {"HSE06": 7.7, "DD-r²SCAN": 8.94, "HISS": 8.34, "r²SCAN": 7.4}, "barrier_rests_on_an_extended_curve_in": "r²SCAN", "barrier_on_the_curves_eV": {"HSE06": "over 2.5", "DD-r²SCAN": "over 2.5", "HISS": "over 2.5", "r²SCAN": "over 2.5"}, "Marcus's_barrier_eV": {"HSE06": "over 2.5", "DD-r²SCAN": "over 2.5", "HISS": "over 2.5", "r²SCAN": "over 2.5"}, "emitted_light_eV": {"HSE06": 5.51, "DD-r²SCAN": 6.62, "HISS": 5.97, "r²SCAN": 5.32}, "its_width_at_0_K_eV": {"HSE06": 0.52, "DD-r²SCAN": 0.52, "HISS": 0.52, "r²SCAN": 0.51}, "doubts_on_the_cross_section": "In HSE06 the capture releases over three times its relaxation energy, where one vibration gives far too little, and other routes usually take over. An attractive centre often captures much faster through its hydrogen-like states.", "direct_multiphonon_cross_section_at_300_K_cm²": {"HSE06": "under 1e-24", "DD-r²SCAN": "under 1e-24", "HISS": "under 1e-24", "r²SCAN": "under 1e-24"}, "in_HSE06": {"coupling_eV_per_u½Å": 0.013, "coupling_taken_at": "N_O–Sn_Si(+3)", "Sommerfeld_factor_at_300_K": 76.0}}, "hole_capture": {"reaction": "N_O–Sn_Si(+2) + h⁺ → N_O–Sn_Si(+3)", "centre": "repulsive", "energy_released_eV": {"HSE06": 0.12, "DD-r²SCAN": 1.64, "HISS": 0.64, "r²SCAN": -0.79}, "Marcus's_barrier_eV": {"HSE06": 0.48, "DD-r²SCAN": 0.08, "HISS": 0.33, "r²SCAN": 0.91}, "absorbed_light_that_frees_the_carrier_eV": {"HSE06": 2.31, "DD-r²SCAN": 3.96, "HISS": 3.0, "r²SCAN": 1.28}, "no_cross_section": "No usable electron–phonon coupling was obtained."}, "agreement_between_methods": {"the_level_lies": {"in the gap's lower half": "HSE06, DD-r²SCAN and HISS", "outside the gap": "r²SCAN"}, "the_lower_barrier_on_the_curves_is": {"the hole's": "HSE06, DD-r²SCAN, HISS and r²SCAN"}, "the_electron's_capture_is": {"inverted": "HSE06, DD-r²SCAN, HISS and r²SCAN"}, "the_hole's_capture_is": {"not inverted": "HSE06, DD-r²SCAN, HISS and r²SCAN"}, "range_of_λ_among_the_hybrids_as_percent_of_its_mean": 16}, "atoms_in_HSE06": {"orbital_that_takes_the_carrier": "By Löwdin's projections at x = 0.5 and one k-point, which can make like atoms differ, it has 50% on N1 (mostly p) and 40% on O1 (mostly p), and 0% on the half of the atoms that is furthest from the defect.", "bonds_and_near_distances_that_change_most_Å_from_+3_to_+2": ["Si2–O1 3.143 → 1.781", "O1–N1 1.180 → 1.302", "O4–Sn1 2.104 → 2.181", "Si1–N1 1.898 → 1.826", "Sn1–N1 2.196 → 2.133", "Si1–O5 1.576 → 1.638"], "columns": "atom | place at x = 0, in Å from the defect's middle | move to x = 1, in Å | moments at x = 0 and 1, in μB | Bader charges likewise", "nearest_atoms": ["O1 | -0.11 -0.22 -0.94 | 0.11 -0.73 -0.01 | 0.00 0.30 | -0.36 -0.83", "Sn1 | 0.33 0.99 1.54 | -0.13 -0.06 -0.17 | 0.00 0.02 | 2.47 2.50", "N1 | -0.43 0.83 -0.51 | 0.33 -0.51 -0.14 | 0.00 0.57 | -0.24 -0.59", "O2 | -0.89 -0.44 1.98 | -0.07 -0.03 0.01 | 0.00 0.01 | -1.45 -1.45", "O3 | 1.92 0.04 1.17 | 0.01 0.16 0.17 | 0.00 0.00 | -1.41 -1.44", "Si1 | -1.63 1.85 -1.57 | 0.40 -0.34 0.12 | 0.00 0.04 | 3.30 3.30", "O4 | -0.58 2.32 2.90 | -0.03 -0.04 -0.02 | 0.00 0.00 | -1.58 -1.59", "Si2 | 1.46 -2.89 -1.48 | -0.40 0.55 0.20 | 0.00 0.02 | 3.28 3.33", "O5 | -2.27 2.82 -0.51 | 0.66 -0.45 0.40 | 0.00 0.01 | -1.67 -1.65"]}, "curves_in_HSE06": {"columns": "x | Q in u½Å | the cell's energy in eV above its own minimum, of N_O–Sn_Si(+3) | of N_O–Sn_Si(+2). Brackets mark a point that the curve leaves out, as one charge's electrons are changing their state there or before it, and a dash one that wasn't obtained.", "points": ["-0.71 | -7.14 | 2.623 | 5.684", "-0.54 | -5.47 | 1.426 | 4.288", "-0.38 | -3.80 | 0.631 | 3.243", "-0.21 | -2.13 | 0.181 | 2.494", "0.00 | 0.00 | 0.000 | 1.856", "0.12 | 1.26 | 0.051 | 1.591", "0.25 | 2.51 | 0.186 | 1.370", "0.38 | 3.77 | 0.383 | 1.162", "0.50 | 5.02 | 0.620 | 0.941", "0.62 | 6.28 | 0.880 | 0.691", "0.75 | 7.53 | 1.150 | 0.411", "0.88 | 8.79 | 1.427 | 0.141", "1.00 | 10.05 | 1.757 | 0.000", "1.14 | 11.41 | (2.457) | 0.345", "1.17 | 11.78 | (2.796) | 0.622", "1.24 | 12.45 | (3.709) | 1.456", "1.30 | 13.03 | (4.958) | 2.674"]}, "host_crystal": {"primitive_cell_Å": ["4.9192 0.0000 0.0000", "-2.4596 4.2602 0.0000", "0.0000 0.0000 5.4160"], "supercell_matrix": [[-2, 1, 0], [-2, -3, 0], [2, 1, 2]], "nearest_image_Å": 13, "means_over_directions_in_r²SCAN": {"optical_permittivity": 2.4, "static_permittivity": 4.5, "mean_longitudinal_optical_phonon_meV": 124}, "masses_of_one_band_and_valley_in_HSE06": {"electron": {"density_of_states": 0.49, "harmonic_mean": 0.49}, "hole": {"density_of_states": 4.2, "harmonic_mean": 3.0}}}, "notes_on_the_results": {"notes_with_values_in_HSE06_unless_they_name_another_method": ["In N_O–Sn_Si(+3), Sn has left its site.", "The search for starts, in HSE06 or r²SCAN, met a state well under its own lowest N_O–Sn_Si(+3), at this charge or another, in which the host had rearranged further or another defect had formed. That state wasn't taken as a start.", "At its own structure N_O–Sn_Si(+3) has a lower electronic state than the one whose values are given: by 0.04 eV in DD-r²SCAN (net spin 0 μB).", "At the other charge's structure N_O–Sn_Si(+3) has a lower electronic state than the one whose values are given: by 0.23 eV in HSE06 (net spin 0 μB), 0.28 eV in DD-r²SCAN (net spin 2 μB), 0.16 eV in HISS (net spin 2 μB) and 0.29 eV in r²SCAN (net spin 0 μB).", "This N_O–Sn_Si(+2) lies 0.07 eV above the lowest that was found at that charge, and so is metastable. The level between the two charges' lowest states is at 0.05 eV from the valence band's edge.", "In N_O–Sn_Si(+2), Sn has left its site.", "In N_O–Sn_Si(+2), N has left its site.", "The search for starts, in HSE06 or r²SCAN, met a state well under its own lowest N_O–Sn_Si(+2), at this charge or another, in which the host had rearranged further or another defect had formed. That state wasn't taken as a start.", "In HSE06, DD-r²SCAN, HISS and r²SCAN the charge correction of N_O–Sn_Si(+3) is large or fits poorly, so the level is less sure.", "In HSE06, DD-r²SCAN, HISS and r²SCAN an atom moves by over 0.6 Å, so one straight vibration describes the change only roughly.", "In r²SCAN the level lies outside the gap, so one of the two charges would give up its carrier to a band.", "In r²SCAN the relaxation energy of N_O–Sn_Si(+3) is from a calculated point that the curves leave out, where the carrier has partly spread. The extended curve passes above it, at 1.49 eV, since the spreading lowers that point and the extension can overshoot.", "A level that involves a strongly relaxed state can depend on the cell. "]}, "run_times": ["HSE06 relaxation and search for lower electronic states in our DFT code, 4 runs (144 atoms): 20 to 68 s each on one H100.", "HSE06 in our DFT code: both charges' relaxations, the points of both curves, and the searches for lower electronic states (144 atoms): 229 s on one H100.", "HSE06 relaxation of the perfect supercell, and band edges in the primitive cell, in our DFT code (144 atoms): 15 s on one H200.", "HSE06 electron–phonon couplings with the band edges in our DFT code (144 atoms): 89 s on one H100.", "DD-r²SCAN in our DFT code: both charges' relaxations, the points of both curves, and the searches for lower electronic states (144 atoms): 613 s on one H100.", "DD-r²SCAN relaxation of the perfect supercell, and band edges in the primitive cell, in our DFT code (144 atoms): 14 s on one H200.", "HISS in our DFT code: both charges' relaxations, the points of both curves, and the searches for lower electronic states (144 atoms): 286 s on one H100.", "HISS relaxation of the perfect supercell, and band edges in the primitive cell, in our DFT code (144 atoms): 24 s on one H200.", "r²SCAN in our DFT code: both charges' relaxations, the points of both curves, and the searches for lower electronic states (144 atoms): 782 s on 32 vCPUs (Intel Xeon 6975P-C).", "r²SCAN relaxation of the perfect supercell, and band edges in the primitive cell, in our DFT code (144 atoms): 10 s on 32 vCPUs (AMD EPYC)."]}